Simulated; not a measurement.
{"material": "amorphous Be₀.₈Ti₀.₂O₁.₂ on monolayer MoS₂", "family": "amorphous insulators on monolayer channels", "design": {"channel": "MoS2", "host": "Be", "guest": "Ti", "share": 0.2, "nitrogen": 0}, "what": "one periodic stack of amorphous Be₀.₈Ti₀.₂O₁.₂ and monolayer MoS₂, with two interfaces", "formula": "Be56Mo12Ti14H8O88S24", "method": "A stack is periodic, with one perfect trigonal prismatic sheet of 12 formula units between the two faces of a film of the insulator. The film was melted and quenched alone by the learned potential PET-MAD, with every mass set to 25 u, and four hydrogens on each face, which extra anions balance (two H₂O in an oxide). Restraints kept it within 21 Å, the anions apart, and each hydrogen on an anion near its face. That potential, with D3's dispersion, laid the sheet on the film and set the stack's height. Then r²SCAN+rVV10 relaxed its atoms for up to about eight steps at Γ, and r²SCAN at one other k-point lined up the sheet and the film's middle by the potentials at their atoms. The insulator's edges are medians over 6 cells of the glass alone, which PET-MAD quenched and r²SCAN relaxed. They are from PBE0 with 1/ε∞ of exact exchange, in one snapshot of PET-MAD's zero-point and 300 K vibrations. The sheet is cut from the 2H crystal, as r²SCAN+rVV10 relaxes that. Its edges are the free sheet's in HSE06, each moved as spin–orbit coupling moves r²SCAN's. The code is our DFT code, but for the crystal, the spin–orbit shifts and the glass's ε∞, which are VASP's.", "check_against_measurements": {"summary": "This method failed its check, against 20 barriers for holes by photoemission on MoS₂ and WS₂ of one or more layers. A change of insulator was 1.31 eV off (root mean square), where 0.5 was allowed and predicting no change gives 1.28. The values were 1.0 eV off, and the worst, one each of TiO₂ and ZnO, 2.5 eV. Three changes of channel on silica were 0.95 eV off, against 0.57. Six conduction edges by internal photoemission were from 0.4 eV too low to 1.4 eV too high. These figures are from before hydrogen was tethered to the anions in the melt. The channel's gap, which the barrier for electrons subtracts, is unchecked, as are the density, the permittivity and the bonds.", "properties": {}}, "caveats": ["The barriers rest on the dipoles of the film's faces, which the potential and the assumed amount of hydrogen set, and the standard errors leave that out. The potential feels no long-range field, and nothing keeps a film unpolarised. So a stack's barriers are for the film's middle, between faces whose own can differ by 2 eV. An insulator that is grown on a sheet may meet it quite differently, and its screening of the sheet's gap isn't included.", "A stack has a gap if r²SCAN gives it over 0.3 eV at its one k-point. The others are averaged in, and the mean is unsound if they are the majority.", "By our own rule, a cell is partly crystallised if its cations' strongest Bragg peak is over half a perfect crystal's. Glassy ones have 0.15 to 0.4 of it, and some lie between.", "The hybrid's gaps of these glasses can miss those of real films by about 2 eV either way. Silica's is 9.9 eV against a measured 8.9 (Afanas'ev and Stesmans, 2000).", "The quick quench leaves defects in some films, such as molecules of water, or silicon with under four anions."], "this_stack": {"electron_barrier_ev": 1.87, "hole_barrier_ev": 2.165, "r2scan_gap_at_one_k_point_ev": 2.124}, "mean_of_all_stacks": {"electron_barrier_ev": 1.985, "hole_barrier_ev": 2.051, "percent_with_a_gap": 100.0}, "partly_crystallised": false, "strongest_bragg_peak_of_the_cations": 0.118, "closest_pair_across_without_hydrogen": {"atoms": "S–O", "angstrom": 2.98}, "hydrogens_on_no_anion": 0, "oxygens_with_two_or_more_hydrogens": 1, "quench_ps": 15.0, "structure_from_learned_potential": {"lattice_angstrom": [[11.0, 0.0, 0.0], [-5.5, 9.526, 0.0], [0.0, 0.0, 24.523]], "sites_fractional": [["Mo", 0.1554, 0.6577, 0.0631], ["S", 0.8226, 0.3255, 0.0002], ["S", 0.8233, 0.3258, 0.1271], ["Mo", 0.3233, 0.9926, 0.0637], ["S", 0.9894, 0.6594, 0.0003], ["S", 0.9904, 0.6587, 0.127], ["Mo", 0.1559, 0.1582, 0.0638], ["S", 0.824, 0.8255, 0.0006], ["S", 0.8231, 0.8256, 0.1273], ["Mo", 0.3234, 0.492, 0.063], ["S", 0.9897, 0.158, 0.0002], ["S", 0.9893, 0.159, 0.1271], ["Mo", 0.4911, 0.8248, 0.0636], ["S", 0.1561, 0.4914, 0.9996], ["S", 0.1563, 0.4927, 0.1263], ["Mo", 0.4917, 0.3261, 0.0636], ["S", 0.1553, 0.9918, 0.001], ["S", 0.1567, 0.9923, 0.1276], ["Mo", 0.6575, 0.6584, 0.0637], ["S", 0.3237, 0.3245, 0.0001], ["S", 0.3248, 0.3259, 0.1262], ["Mo", 0.8234, 0.9918, 0.0638], ["S", 0.4916, 0.6586, 0.9999], ["S", 0.4899, 0.658, 0.1268], ["Mo", 0.6566, 0.159, 0.0638], ["S", 0.324, 0.8242, 0.001], ["S", 0.3225, 0.8241, 0.1259], ["Mo", 0.8232, 0.4923, 0.0637], ["S", 0.491, 0.1598, 0.0006], ["S", 0.4903, 0.1593, 0.1271], ["Mo", 0.9899, 0.8254, 0.0641], ["S", 0.6574, 0.4924, 0.0002], ["S", 0.6573, 0.4923, 0.1274], ["Mo", 0.9895, 0.325, 0.0634], ["S", 0.6574, 0.9927, 0.0005], ["S", 0.6566, 0.9922, 0.1271], ["O", 0.3088, 0.9771, 0.6455], ["O", 0.8463, 0.1096, 0.7654], ["Be", 0.5085, 0.3257, 0.3011], ["O", 0.2967, 0.1707, 0.3849], ["O", 0.8963, 0.8349, 0.4393], ["O", 0.1711, 0.3421, 0.2366], ["Be", 0.235, 0.8671, 0.4255], ["Be", 0.4413, 0.2609, 0.8534], ["O", 0.7008, 0.7398, 0.354], ["O", 0.3121, 0.7084, 0.8199], ["Be", 0.0356, 0.6924, 0.3571], ["Be", 0.9448, 0.2395, 0.798], ["Be", 0.0563, 0.5031, 0.7661], ["O", 0.1007, 0.8992, 0.7141], ["O", 0.2105, 0.9043, 0.8096], ["Be", 0.464, 0.8508, 0.5287], ["Be", 0.3799, 0.8058, 0.3895], ["O", 0.7515, 0.1825, 0.5079], ["Ti", 0.6207, 0.6921, 0.7319], ["O", 0.9012, 0.8557, 0.2742], ["O", 0.6642, 0.213, 0.7442], ["Ti", 0.4426, 0.7848, 0.2854], ["O", 0.1908, 0.0315, 0.2849], ["O", 0.8235, 0.632, 0.6146], ["Be", 0.2216, 0.7696, 0.7886], ["O", 0.2086, 0.495, 0.4348], ["Be", 0.8378, 0.7579, 0.3245], ["Ti", 0.6089, 0.1459, 0.6689], ["O", 0.9213, 0.355, 0.7669], ["O", 0.61, 0.5999, 0.7947], ["O", 0.7831, 0.4876, 0.7966], ["Be", 0.5431, 0.517, 0.4334], ["O", 0.6186, 0.6786, 0.4616], ["Be", 0.0357, 0.1666, 0.5022], ["Be", 0.2278, 0.8847, 0.6951], ["Be", 0.9203, 0.6265, 0.8], ["O", 0.5444, 0.8426, 0.4081], ["O", 0.3599, 0.8343, 0.5744], ["Ti", 0.5547, 0.1427, 0.5211], ["O", 0.9064, 0.4392, 0.5663], ["O", 0.5283, 0.3397, 0.7634], ["Be", 0.0598, 0.9773, 0.6734], ["O", 0.8493, 0.0099, 0.3742], ["Be", 0.3094, 0.0418, 0.8394], ["Be", 0.4029, 0.522, 0.6174], ["Be", 0.9071, 0.7519, 0.5694], ["O", 0.3959, 0.3684, 0.2919], ["Be", 0.9904, 0.5781, 0.5158], ["O", 0.8256, 0.2209, 0.3084], ["O", 0.382, 0.1519, 0.5172], ["Be", 0.2441, 0.3394, 0.2883], ["O", 0.0592, 0.2662, 0.8369], ["O", 0.1538, 0.8509, 0.3664], ["O", 0.2762, 0.1771, 0.8482], ["O", 0.6036, 0.5336, 0.6874], ["Be", 0.6712, 0.6149, 0.6336], ["Ti", 0.1905, 0.4976, 0.6636], ["O", 0.1695, 0.9266, 0.4678], ["Be", 0.5419, 0.3781, 0.7035], ["Be", 0.4173, 0.9466, 0.6177], ["O", 0.0454, 0.5613, 0.373], ["O", 0.9409, 0.2872, 0.4108], ["O", 0.4768, 0.1461, 0.8333], ["O", 0.3249, 0.607, 0.6132], ["O", 0.868, 0.0577, 0.4776], ["Ti", 0.9522, 0.1856, 0.3414], ["O", 0.7651, 0.3782, 0.3779], ["Be", 0.7383, 0.4305, 0.4485], ["O", 0.1486, 0.5877, 0.5321], ["Be", 0.5089, 0.7236, 0.4472], ["O", 0.7957, 0.7993, 0.551], ["O", 0.0598, 0.6334, 0.7871], ["O", 0.1865, 0.2291, 0.7416], ["Be", 0.5333, 0.9845, 0.425], ["Be", 0.0813, 0.8716, 0.7762], ["Be", 0.487, 0.5126, 0.8335], ["Ti", 0.6095, 0.7195, 0.5376], ["O", 0.4612, 0.7102, 0.7355], ["O", 0.5232, 0.9576, 0.6756], ["O", 0.4231, 0.6981, 0.5002], ["Be", 0.1191, 0.0602, 0.5897], ["O", 0.8939, 0.4604, 0.4676], ["O", 0.5317, 0.4172, 0.8617], ["Be", 0.0424, 0.002, 0.2761], ["O", 0.4019, 0.9633, 0.3888], ["Be", 0.2556, 0.6225, 0.4801], ["O", 0.3425, 0.484, 0.8148], ["O", 0.8332, 0.4509, 0.6903], ["Ti", 0.2773, 0.3215, 0.4049], ["Be", 0.9092, 0.2121, 0.6262], ["O", 0.4902, 0.6514, 0.2648], ["Be", 0.8096, 0.2066, 0.7333], ["Be", 0.7556, 0.5158, 0.3574], ["O", 0.6299, 0.8964, 0.5468], ["O", 0.0211, 0.3176, 0.5135], ["O", 0.1886, 0.5145, 0.7382], ["Be", 0.8552, 0.9938, 0.7372], ["O", 0.446, 0.5208, 0.3827], ["O", 0.6997, 0.5389, 0.419], ["O", 0.4209, 0.3886, 0.463], ["O", 0.9356, 0.0135, 0.6819], ["Ti", 0.5301, 0.5596, 0.3165], ["O", 0.6412, 0.4741, 0.3102], ["Ti", 0.9177, 0.539, 0.632], ["O", 0.3231, 0.6951, 0.3422], ["O", 0.0506, 0.3551, 0.6218], ["Be", 0.7712, 0.0482, 0.5316], ["O", 0.2025, 0.1349, 0.6439], ["O", 0.6171, 0.3208, 0.4858], ["Be", 0.2408, 0.6827, 0.5854], ["Be", 0.4314, 0.8286, 0.7148], ["O", 0.7708, 0.8441, 0.7555], ["O", 0.1206, 0.1007, 0.5314], ["O", 0.8886, 0.6605, 0.3423], ["O", 0.4931, 0.242, 0.6667], ["Be", 0.0098, 0.8235, 0.4751], ["Be", 0.3307, 0.6035, 0.7783], ["Be", 0.0804, 0.3514, 0.4513], ["Be", 0.1947, 0.5982, 0.391], ["Be", 0.874, 0.3392, 0.513], ["Be", 0.2242, 0.0604, 0.501], ["O", 0.4923, 0.9782, 0.4871], ["O", 0.6762, 0.1135, 0.4076], ["Be", 0.6743, 0.8803, 0.3596], ["Be", 0.6325, 0.4646, 0.8047], ["Ti", 0.8349, 0.9208, 0.619], ["O", 0.3081, 0.4096, 0.6596], ["O", 0.0051, 0.9082, 0.6092], ["O", 0.3114, 0.9764, 0.9034], ["O", 0.2585, 0.7357, 0.4354], ["Be", 0.8843, 0.9673, 0.4325], ["Be", 0.2298, 0.2608, 0.6829], ["Ti", 0.6737, 0.202, 0.3457], ["Be", 0.7992, 0.3948, 0.7529], ["Be", 0.0602, 0.4286, 0.5603], ["O", 0.69, 0.7733, 0.6519], ["O", 0.3679, 0.8741, 0.2466], ["O", 0.9362, 0.7748, 0.8038], ["Be", 0.4656, 0.2959, 0.49], ["O", 0.7969, 0.1935, 0.6676], ["O", 0.1143, 0.6257, 0.6373], ["Be", 0.5488, 0.2165, 0.7809], ["O", 0.9914, 0.1121, 0.2739], ["Ti", 0.2176, 0.286, 0.8106], ["Be", 0.7528, 0.7059, 0.421], ["Be", 0.3435, 0.1276, 0.6496], ["O", 0.542, 0.5687, 0.5856], ["O", 0.6061, 0.9189, 0.3105], ["Ti", 0.2919, 0.0323, 0.3418], ["Be", 0.9277, 0.431, 0.4034], ["O", 0.972, 0.7099, 0.521], ["Be", 0.8117, 0.1585, 0.4468], ["O", 0.5573, 0.1072, 0.5931], ["O", 0.126, 0.2294, 0.4466], ["O", 0.5078, 0.1874, 0.3159], ["O", 0.291, 0.8134, 0.7286], ["O", 0.8663, 0.0887, 0.5859], ["O", 0.1567, 0.3085, 0.3424], ["H", 0.0514, 0.199, 0.25], ["H", 0.835, 0.8819, 0.2607], ["H", 0.2755, 0.8399, 0.2319], ["H", 0.224, 0.3547, 0.2038], ["H", 0.3973, 0.9727, 0.9043], ["H", 0.2349, 0.8807, 0.9032], ["H", 0.8574, 0.7871, 0.7922], ["H", 0.2714, 0.6596, 0.8534]]}, "structure_after_r2scan": {"lattice_angstrom": [[11.0, 0.0, 0.0], [-5.5, 9.526, 0.0], [0.0, 0.0, 24.523]], "sites_fractional": [["Mo", 0.1511, 0.6552, 0.0666], ["S", 0.8178, 0.322, 0.0028], ["S", 0.819, 0.3225, 0.1303], ["Mo", 0.3185, 0.9895, 0.067], ["S", 0.985, 0.656, 0.0029], ["S", 0.9848, 0.6555, 0.1305], ["Mo", 0.1515, 0.1556, 0.0663], ["S", 0.8189, 0.8224, 0.0028], ["S", 0.8178, 0.8222, 0.1302], ["Mo", 0.3184, 0.4893, 0.0657], ["S", 0.985, 0.1554, 0.0024], ["S", 0.9849, 0.1556, 0.1299], ["Mo", 0.4859, 0.822, 0.0669], ["S", 0.1512, 0.4892, 0.0023], ["S", 0.1515, 0.4894, 0.1294], ["Mo", 0.4862, 0.3229, 0.0661], ["S", 0.1515, 0.9887, 0.0033], ["S", 0.1513, 0.9895, 0.1306], ["Mo", 0.6518, 0.6553, 0.0663], ["S", 0.3187, 0.3221, 0.0022], ["S", 0.3197, 0.3227, 0.129], ["Mo", 0.8185, 0.9891, 0.0664], ["S", 0.4858, 0.6562, 0.0024], ["S", 0.4848, 0.6544, 0.1298], ["Mo", 0.6519, 0.1557, 0.0669], ["S", 0.3188, 0.8215, 0.0041], ["S", 0.3183, 0.8217, 0.1305], ["Mo", 0.8184, 0.489, 0.0666], ["S", 0.4856, 0.1557, 0.0032], ["S", 0.4856, 0.1566, 0.1305], ["Mo", 0.985, 0.8224, 0.0668], ["S", 0.6526, 0.4892, 0.0025], ["S", 0.6519, 0.4891, 0.1303], ["Mo", 0.9849, 0.3221, 0.0662], ["S", 0.6516, 0.989, 0.003], ["S", 0.6523, 0.9889, 0.1306], ["O", 0.3125, 0.9795, 0.646], ["O", 0.8507, 0.1107, 0.7656], ["Be", 0.5087, 0.327, 0.2987], ["O", 0.3002, 0.1629, 0.3779], ["O", 0.8937, 0.8323, 0.4382], ["O", 0.1651, 0.344, 0.236], ["Be", 0.2375, 0.8721, 0.4229], ["Be", 0.4443, 0.2626, 0.8527], ["O", 0.6957, 0.7362, 0.3532], ["O", 0.3174, 0.7101, 0.8194], ["Be", 0.0336, 0.69, 0.3546], ["Be", 0.949, 0.2414, 0.7977], ["Be", 0.06, 0.5044, 0.7664], ["O", 0.1044, 0.9039, 0.7151], ["O", 0.2159, 0.9059, 0.8097], ["Be", 0.4641, 0.8514, 0.5281], ["Be", 0.3808, 0.8065, 0.3907], ["O", 0.7524, 0.1827, 0.5064], ["Ti", 0.6252, 0.6932, 0.7321], ["O", 0.8928, 0.8504, 0.2722], ["O", 0.6664, 0.2112, 0.7445], ["Ti", 0.4353, 0.7887, 0.2863], ["O", 0.1832, 0.0262, 0.2801], ["O", 0.8242, 0.6316, 0.6137], ["Be", 0.2257, 0.7707, 0.7883], ["O", 0.2064, 0.4972, 0.435], ["Be", 0.832, 0.7541, 0.3231], ["Ti", 0.6111, 0.1451, 0.6695], ["O", 0.9247, 0.3566, 0.7663], ["O", 0.6154, 0.6025, 0.7954], ["O", 0.7883, 0.4894, 0.7977], ["Be", 0.5385, 0.5117, 0.4315], ["O", 0.6143, 0.674, 0.4605], ["Be", 0.0376, 0.1656, 0.5], ["Be", 0.2303, 0.8871, 0.6954], ["Be", 0.9251, 0.6288, 0.8015], ["O", 0.5455, 0.8439, 0.4087], ["O", 0.3596, 0.8352, 0.5739], ["Ti", 0.5565, 0.1441, 0.5216], ["O", 0.9062, 0.4375, 0.5649], ["O", 0.5351, 0.3423, 0.7636], ["Be", 0.0636, 0.9801, 0.6732], ["O", 0.8471, 0.0066, 0.373], ["Be", 0.3125, 0.0436, 0.8398], ["Be", 0.4054, 0.5259, 0.6181], ["Be", 0.9084, 0.7517, 0.5687], ["O", 0.3941, 0.3676, 0.2875], ["Be", 0.9923, 0.5784, 0.5156], ["O", 0.825, 0.215, 0.3063], ["O", 0.3829, 0.1508, 0.5171], ["Be", 0.2406, 0.3357, 0.2858], ["O", 0.0637, 0.2702, 0.8369], ["O", 0.1538, 0.8482, 0.363], ["O", 0.2788, 0.1775, 0.8475], ["O", 0.6062, 0.5352, 0.6873], ["Be", 0.6734, 0.6167, 0.6335], ["Ti", 0.1906, 0.498, 0.6633], ["O", 0.1688, 0.9284, 0.4654], ["Be", 0.5485, 0.3801, 0.7036], ["Be", 0.4191, 0.9472, 0.6174], ["O", 0.0455, 0.5611, 0.3711], ["O", 0.9411, 0.2866, 0.4091], ["O", 0.4806, 0.1475, 0.8337], ["O", 0.3271, 0.6106, 0.6141], ["O", 0.8676, 0.0566, 0.476], ["Ti", 0.9509, 0.1824, 0.3404], ["O", 0.7708, 0.3808, 0.3719], ["Be", 0.7408, 0.441, 0.4549], ["O", 0.1486, 0.5871, 0.5323], ["Be", 0.5075, 0.7236, 0.4475], ["O", 0.7975, 0.8002, 0.5504], ["O", 0.0637, 0.6344, 0.7879], ["O", 0.1881, 0.2318, 0.7412], ["Be", 0.5343, 0.9881, 0.4243], ["Be", 0.0855, 0.8746, 0.7771], ["Be", 0.4908, 0.5139, 0.8334], ["Ti", 0.6111, 0.7206, 0.5367], ["O", 0.4647, 0.7103, 0.735], ["O", 0.5255, 0.9564, 0.6752], ["O", 0.4214, 0.6983, 0.5], ["Be", 0.1219, 0.0615, 0.5892], ["O", 0.8936, 0.4606, 0.4662], ["O", 0.5347, 0.4184, 0.862], ["Be", 0.0345, 0.9966, 0.2727], ["O", 0.4019, 0.9628, 0.388], ["Be", 0.254, 0.6225, 0.4798], ["O", 0.3467, 0.4851, 0.8141], ["O", 0.8284, 0.449, 0.69], ["Ti", 0.2786, 0.3059, 0.4006], ["Be", 0.9108, 0.2108, 0.6258], ["O", 0.4779, 0.6534, 0.2638], ["Be", 0.8125, 0.2068, 0.7333], ["Be", 0.7538, 0.5145, 0.3563], ["O", 0.6301, 0.8966, 0.5448], ["O", 0.0229, 0.3164, 0.5117], ["O", 0.1917, 0.5154, 0.7379], ["Be", 0.8607, 0.9964, 0.7366], ["O", 0.4424, 0.5116, 0.3803], ["O", 0.6988, 0.5359, 0.4189], ["O", 0.4191, 0.3803, 0.4602], ["O", 0.9403, 0.0187, 0.6809], ["Ti", 0.5228, 0.5574, 0.3139], ["O", 0.6383, 0.4767, 0.3095], ["Ti", 0.9155, 0.5353, 0.6312], ["O", 0.3265, 0.695, 0.3435], ["O", 0.0514, 0.3546, 0.6206], ["Be", 0.7725, 0.0483, 0.5302], ["O", 0.2062, 0.1369, 0.6434], ["O", 0.6215, 0.3293, 0.491], ["Be", 0.2421, 0.6827, 0.585], ["Be", 0.433, 0.8273, 0.7142], ["O", 0.7772, 0.8459, 0.7542], ["O", 0.1223, 0.1015, 0.5307], ["O", 0.8863, 0.6601, 0.3414], ["O", 0.4978, 0.2436, 0.6668], ["Be", 0.0095, 0.8234, 0.4737], ["Be", 0.3355, 0.6043, 0.7779], ["Be", 0.0832, 0.3502, 0.449], ["Be", 0.1924, 0.5987, 0.3921], ["Be", 0.8752, 0.3383, 0.5114], ["Be", 0.2251, 0.0605, 0.4999], ["O", 0.4929, 0.9803, 0.4866], ["O", 0.6757, 0.1162, 0.4062], ["Be", 0.6714, 0.8767, 0.3596], ["Be", 0.6378, 0.4672, 0.8054], ["Ti", 0.8382, 0.9215, 0.6188], ["O", 0.3094, 0.4114, 0.6592], ["O", 0.0081, 0.9089, 0.6089], ["O", 0.3171, 0.9752, 0.9042], ["O", 0.2568, 0.7375, 0.4351], ["Be", 0.8842, 0.9661, 0.4311], ["Be", 0.2317, 0.2626, 0.6823], ["Ti", 0.6755, 0.2055, 0.3432], ["Be", 0.8032, 0.3977, 0.7531], ["Be", 0.0608, 0.4263, 0.5592], ["O", 0.6929, 0.7755, 0.6513], ["O", 0.3499, 0.9038, 0.2692], ["O", 0.9417, 0.7778, 0.806], ["Be", 0.4673, 0.2974, 0.492], ["O", 0.7995, 0.1933, 0.6678], ["O", 0.1113, 0.6225, 0.6374], ["Be", 0.553, 0.2176, 0.7813], ["O", 0.9848, 0.1067, 0.2712], ["Ti", 0.2208, 0.2877, 0.8104], ["Be", 0.7496, 0.7032, 0.4201], ["Be", 0.3474, 0.13, 0.6493], ["O", 0.5435, 0.5714, 0.5856], ["O", 0.6013, 0.9132, 0.3103], ["Ti", 0.2922, 0.0162, 0.3315], ["Be", 0.9266, 0.4304, 0.4012], ["O", 0.9723, 0.7097, 0.5198], ["Be", 0.811, 0.1586, 0.4449], ["O", 0.5593, 0.107, 0.5932], ["O", 0.1252, 0.224, 0.4432], ["O", 0.5141, 0.1913, 0.3111], ["O", 0.2925, 0.8126, 0.7278], ["O", 0.8652, 0.0876, 0.5851], ["O", 0.1553, 0.3018, 0.3402], ["H", 0.0433, 0.1927, 0.248], ["H", 0.8262, 0.8762, 0.2587], ["H", 0.3082, 0.9108, 0.2356], ["H", 0.2213, 0.3714, 0.2036], ["H", 0.4089, 0.9833, 0.9027], ["H", 0.2493, 0.8769, 0.899], ["H", 0.8629, 0.7897, 0.7943], ["H", 0.2784, 0.6626, 0.8533]]}, "definitions": "The barrier for holes is the channel's valence edge less the insulator's, and that for electrons is the insulator's conduction edge less the channel's. By our own rule, the glass's valence edge passes over one filled level for every 20 anions, which in oxides usually puts it 0.2 to 0.7 eV under the highest, and with nitrogen can put it further. Its conduction edge passes over up to as many empty levels that are spread over fewer than ten atoms.", "run_times": ["r²SCAN and HSE06 on the channel in our DFT code, 2 runs (3 to 12 atoms): 8 to 30 s each on 16 vCPUs (AMD EPYC, Intel Xeon).", "melt, quench and vibrations of the glass with PET-MAD, 6 runs (132 atoms): 2,782 to 10,249 s each on 4 vCPUs (AMD EPYC).", "r²SCAN relaxation of the glass in our DFT code, 6 runs (132 atoms): 163 to 365 s each on 16 vCPUs (AMD EPYC, Intel Xeon).", "levels of the glass in our DFT code, once with HSE06 and twice with dielectric-dependent PBE0, 6 runs (132 atoms): 193 to 381 s each on 16 vCPUs (AMD EPYC).", "melt and quench of the film with PET-MAD, 16 runs (166 atoms): 1,348 to 3,224 s each on 4 vCPUs (AMD EPYC, Intel Xeon).", "relaxation of the sheet on the film with PET-MAD and D3, 16 runs (202 atoms): 436 to 1,002 s each on 4 vCPUs (AMD EPYC, Intel Xeon).", "r²SCAN+rVV10 relaxation of the stack in our DFT code, 16 runs (202 atoms): 57 to 118 s each on 16 vCPUs (AMD EPYC, Intel Xeon)."]}